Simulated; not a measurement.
{"formula": "Ca2SiO4", "space_group": "P2_1/c", "property": "point defect", "of": {"defect": "As on Si's site"}, "method": {"name": "r²SCAN supercell at one k-point, searched from several starting structures in PBEsol, relaxed in VASP, given its energies by single points in our DFT code, corrected for its size, and set against HSE06's band edges", "program": "VASP 6.6.1 for the supercells' structures, with our DFT code for their energies, our DFT code for the band edges and the permittivity, and pydefect 0.10.1 for the correction", "known_error": "Twenty donors' levels were 0.15 eV from measured ones on average, but the seven deeper than 0.1 eV were 0.4 off and the worst 1.4; formation energies were 0.5 eV off for Schottky and Frenkel pairs, nearly all in halides, and a like calculation of neutral oxygen vacancies was 0.8 eV off. All those tests but the oxygen vacancies' had VASP's energies for the supercells, and not our DFT code's. The cells weren't relaxed again in our DFT code, which would usually change the energies only slightly."}, "notes": ["Charges from +1 to −1 were calculated, in a supercell of 112 atoms whose images lie 11.5 Å apart. There, at one mean-value k-point, away from Γ, VASP relaxed ten defect structures with PBEsol, and then, with r²SCAN, the best at each charge that the defect held. A relaxation stops, often at its first step in the second functional, once it is predicted to gain under 4 meV more in the first or 8 meV in the second, and that gain is counted. One that runs out of steps may have up to 50 meV left. The size correction (after Kumagai and Oba) uses a static permittivity of 11.0 to 13.6 by axis.", "The remaining notes are on the crystal's structure and ground state.", "A real form can lie above another if it is made at high pressure or temperature. DFT can also misrank two forms, as r²SCAN puts rutile above anatase, and hcp Co above bcc.", "The gap in r²SCAN is typically 20 to 30% too narrow, by our tests."], "caution": "Some of these results are doubtful; see the notes after them.", "structure": {"cell": {"a": 5.505, "b": 6.738, "c": 10.387, "beta": 117.03}, "sites": [["Ca", "4e", 0.017, 0.0023, 0.2985], ["Ca", "4e", 0.2952, 0.6562, 0.5688], ["Si", "4e", 0.3494, 0.2184, 0.5817], ["O", "4e", 0.1499, 0.1679, 0.1375], ["O", "4e", 0.2752, 0.1704, 0.9271], ["O", "4e", 0.2755, 0.5138, 0.0583], ["O", "4e", 0.3287, 0.7501, 0.3066]], "relaxed_in": "r²SCAN", "starting_structure": "a measured one from the Crystallography Open Database"}, "values": {"host_band_gap_eV": 6.64, "stable_charges": [1, -1], "transition_levels": [{"charges": "+1/-1", "above_valence_band_eV": 3.85, "below_conduction_band_eV": 2.79}], "formation_energy_with_fermi_level_at_valence_band_top_eV": {"+1": -2.61, "0": 1.77, "-1": 5.09}, "formation_energy_with_fermi_level_in_mid_gap_eV": 0.72, "growth_for_these_energies": {"favours_the_defect": "most", "chemical_potentials_from_elements_at_0_K_eV": {"As": 0.0, "Si": -4.94}, "in_equilibrium_with": ["elemental As", "solid CaO from the Materials Project", "solid Ca₅SiO₄(AsO₄)₂ (structure by analogy)"]}}, "ground_state": {"method": "r²SCAN", "program": "our DFT code", "energy_above_hull_meV_per_atom": 14, "magnetic_order": "none"}, "notes_on_the_results": {"notes": ["Aligned by the mean electrostatic potential, HSE06's valence-band top lies 0.80 eV below r²SCAN's, and its conduction-band bottom 0.20 eV above r²SCAN's, whose gap is 5.64 eV with the supercell's settings. Unless it is said below, a deep level stays put while those edges move, so its depth changes by that edge's shift.", "The formation energies and levels are from single points in our DFT code with r²SCAN, at the same k-point, on the structures that VASP relaxed: the perfect cell's and the defect's at charges of +1, 0 and −1. The elements' energies are our DFT code's too, as the chemical potentials are. The structures, the spins and the orbitals that decide which states count are VASP's. So are r²SCAN's own gap and band edges above.", "The level (+1/−1) takes more than one electron at once (negative U), and there the charge 0 lies 0.53 eV higher.", "At a charge of +1, it has 4 O at 1.67 to 1.71 Å, where Si had 4 O at 1.61 to 1.65 Å. At a charge of −1, it has 3 O at 1.73 to 1.80 Å, where Si had 4 O at 1.61 to 1.65 Å (of which 1 O is now 3.01 Å away), and lies 1.0 Å off the site.", "O₂ is taken as no richer than at 1000 K and 1 bar, and all else is at 0 K. With the Fermi level less than 2.61 eV above the valence-band top, or less than 1.55 eV below the conduction-band bottom, its energy is below zero, so it would form until it had pushed the Fermi level back.", "Only the nearest neighbours are listed, so longer bonds may be left out. HSE06 often makes so wide a gap too narrow, by a few tenths of an eV or, in the widest, by over 2 eV, so levels may lie further from one edge or both than is given, and one just inside the true gap may be missed. The edges' error also passes into the formation energies of charged states, and of those with a shallow or localised carrier.", "The remaining notes are on the crystal's structure and ground state.", "The crystal lies 14 meV per atom above another structure of this formula, a measured one (COD 9014595) in space group Pnma."]}, "run_times": {"this_property": ["Our DFT code, r²SCAN single point, 5 runs: from 12 s (28 atoms, 30 k-points) to 4.9 min (112 atoms, 1 k-point, spin-polarised) on 4 vCPUs, summing to 12 min.", "Our DFT code, HSE06 single point (28 atoms, 18 k-points): 55 s on 16 vCPUs (AMD EPYC).", "Our DFT code, r²SCAN single point with band energies (28 atoms, 72 k-points, bands at 4 k-points): 8 s on 16 vCPUs (AMD EPYC).", "Our DFT code, r²SCAN DFPT Γ-point phonons, permittivity and Born charges with their ground state (28 atoms, 30 k-points, further k-points of its own for the field's response): 61 s on 16 vCPUs (AMD EPYC).", "pydefect, finite-size charge corrections, 10 runs: 2 to 3 s each on 4 vCPUs (AMD EPYC), summing to 22 s.", "Its runs, timed or not, include those on the perfect crystal, and any on an element, but not those behind its hull of competing phases."]}}